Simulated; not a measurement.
{"formula": "VC", "space_group": "Fm-3m", "property": "Bader charges", "method": {"name": "r²SCAN, with Bader's analysis of the density", "program": "our DFT code", "known_error": "In our tests on over 100 crystals, our DFT code's and VASP's mean charges of an element differed by 0.01 e in the median, and by about 0.3 e at most, in perchlorates, where our DFT code's match a calculation with all the electrons."}, "notes": ["A Bader charge is not an oxidation state: in a salt it's usually smaller, and in an alloy it also counts how the atoms share the space.", "Our own script averages the atoms' charges, and gives any maximum of the density on a bond between two like atoms of a non-metal or metalloid to those atoms.", "Electrons between the atoms, as in an electride, count as an atom's unless the density has a maximum there."], "values": {"mean_charges_e": {"V": 1.61, "C": -1.61}, "mean_basin_volumes_Å3": {"V": 7.4, "C": 10.4}}, "structure": {"cell": {"a": 4.144}, "sites": [["V", "4a", 0, 0, 0], ["C", "4b", 0.5, 0.5, 0.5]], "relaxed_in": "r²SCAN", "starting_structure": "a calculated one from the Alexandria database"}, "ground_state": {"method": "r²SCAN", "program": "our DFT code", "energy_above_hull_meV_per_atom": 72, "magnetic_order": "none"}, "run_times": {"this_property": ["Our DFT code, r²SCAN single point with Bader charges (2 atoms, 23×23×23 k-mesh): 6 s on 4 vCPUs (AMD EPYC)."]}}